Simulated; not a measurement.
{"formula": "NiFe(PO4)2", "space_group": "R3", "property": "surface energy and work function", "of": {"face": "(0 1 -1 2)", "terminations": ["2 Ni, with O at 0.16 Å beneath it as cut", "2 O, with O at 0.72 Å beneath it as cut"]}, "method": {"name": "r²SCAN on a slab", "program": "dft", "known_error": "In our r²SCAN tests on four faces of Fe and Ni, work functions were 0.25 to 1.0 eV too low, and Fe's mean surface energy matched measurement; other magnets' are untested."}, "notes": ["The slab was started in the crystal's magnetic order, and no other was tried at the face.", "The surface stress is rough: in our test on one face of a metal, it went from 0.8 to 1.9 N/m with the mesh and the thickness.", "The moments are sizes, for each element's outermost atoms, however deep those lie. Each is within a sphere whose radius is about 0.4 of its atom's shortest bond, so a change in that bond at the face changes the value by that alone.", "The cut breaks 10.0 Ni–O (1.91 to 2.11 Å) and 4.3 Fe–O (2.02 to 2.04 Å) bonds per nm², for the two new faces together.", "The slab's two sides differ, so its energy and stress are their means, and any pair of numbers is in the order of the terminations.", "In r²SCAN+U (U = 2.4 eV on Ni and 2.5 eV on Fe) the crystal has a gap of 0.30 eV. Here it's relaxed and cut without the U, which our slabs keep only for closed shells, or for magnets with a clear gap. The slab's d or f electrons may still have settled in other orbitals than the crystal's, which isn't checked directly.", "The slab's atoms weren't shaken in DFT, so any distortion that orders the orbitals at the face may have been missed. In our tests with a U on six faces whose ions have a choice of orbitals, shaking lowered two surface energies, by 12 and 23%.", "The slab is bare and stoichiometric. A learned potential (PET-OMat) chose its cut and starting positions, from which r²SCAN relaxed it, with its middle held. A reconstruction may have been missed, and no other thickness was tried.", "The remaining notes are on the crystal's structure and ground state.", "Without a U, r²SCAN can turn an insulating oxide or halide with moments into a metal.", "r²SCAN can give a metal moments that are too large, or that the real one lacks, and can choose the wrong order."], "caution": "Some of these results are doubtful; see the notes after them.", "values": {"mean_surface_energy_J_per_m2": 0.57, "work_function_eV": [7.14, 7.95], "mean_tensile_surface_stress_averaged_over_directions_N_per_m": -0.1, "outer_atoms_move_out_from_slab_middle_A": [{"Ni": -0.99}, {"O": 0.21}], "moment_within_spheres_of_topmost_atoms_μB": [{"Ni": 1.55, "Fe": 3.78}, {"Ni": 0.46, "Fe": {"least": 3.24, "greatest": 3.75}}], "their_moment_within_spheres_in_the_crystal_μB": [{"Ni": 1.7, "Fe": 3.82}, {"Ni": 0.47, "Fe": 3.66}]}, "structure": {"cell": {"a": 8.447, "c": 20.171}, "sites": [["Ni", "3a", 0, 0, 0], ["Ni", "3a", 0, 0, 0.1408], ["Ni", "3a", 0, 0, 0.5015], ["Fe", "3a", 0, 0, 0.3574], ["Fe", "3a", 0, 0, 0.6444], ["Fe", "3a", 0, 0, 0.8588], ["P", "9b", 0.0021, 0.7036, 0.7528], ["P", "9b", 0.0422, 0.3778, 0.9157], ["O", "9b", 0.0327, 0.1911, 0.9262], ["O", "9b", 0.0167, 0.1998, 0.3118], ["O", "9b", 0.003, 0.8283, 0.4268], ["O", "9b", 0.0002, 0.8017, 0.8152], ["O", "9b", 0.1354, 0.6678, 0.3568], ["O", "9b", 0.1337, 0.4795, 0.8519], ["O", "9b", 0.1812, 0.694, 0.7436], ["O", "9b", 0.1636, 0.4886, 0.2412]], "relaxed_in": "r²SCAN", "starting_structure": "a calculated one from the Alexandria database", "slab": {"atoms": 72, "thickness_A": 11.8, "surface_cell": {"a": 8.31, "b": 8.45, "gamma": 90.0}}}, "ground_state": {"method": "r²SCAN", "program": "dft", "energy_above_hull_meV_per_atom": 70, "magnetic_order": "ferromagnetic", "kind_of_order_is_decided_in_this_method": false}, "notes_on_the_results": {"notes": ["Relaxing moves Ni atoms by up to 1.3 Å, so the values are of a face that has rearranged, and may no longer end as it was cut.", "Another cut of this face gives 0.59 J/m², as the mean of its two sides.", "The remaining notes are on the crystal's structure and ground state.", "The magnetic order is undecided, since the lowest states are too close to rank with confidence.", "The Ni and Fe ions lie on a symmetry axis and, by a rough count from the net moment, may have their d level partly filled, and no run started from a Jahn–Teller distortion that alternates from ion to ion. So r²SCAN could have missed a gap that needs such a distortion, or an order of the orbitals or charges.", "The ground state's Fermi level lies about 0.6 eV below a gap of about 0.4 eV, with 3 holes between them for every 36 atoms."]}, "run_times": {"this_property": ["The learned potential PET-OMat, first guess at the structure, which DFT may not use (36 atoms): 14 s on 4 vCPUs (AMD EPYC).", "The learned potential PET-OMat, screening and relaxations of candidate slabs, 4 runs: from 2.9 min (at most 96 atoms, 1 face) to 18 min (at most 182 atoms, 12 faces) on 16 vCPUs (AMD EPYC), summing to 29 min.", "r²SCAN relaxation in a fixed cell, 5 runs (spin-polarised, cell with vacuum): from 10 min (72 atoms, 25 k-points, 8 steps) to 57 min (144 atoms, 12 k-points, 21 steps) on 16 vCPUs (Intel Xeon), summing to 2.0 h.", "r²SCAN single point, 8 runs (spin-polarised): from 7.0 min (36 atoms, 490 k-points) to 28 min (144 atoms, 20 k-points, cell with vacuum) on 16 vCPUs (Intel Xeon), summing to 1.7 h.", "r²SCAN single point with band energies (72 atoms, 49 k-points, bands at 20 k-points, spin-polarised, cell with vacuum): 9.5 min on 16 vCPUs (Intel Xeon).", "Together these used 70 vCPU-hours.", "These runs were for 5 cuts of its faces together."]}}